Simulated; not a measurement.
{"formula": "Y3CrC3", "space_group": "Cmcm", "property": "magnetic moments under pressure", "method": {"name": "r²SCAN, from cells of slightly less and more volume with the shape and atoms relaxed, at 0 K", "program": "dft", "known_error": "In our tests of r²SCAN on three strongly magnetic metals, the net moment's fall with pressure was within 12% of the measured one in two of them, but three times too small in YFe₂, and in 29 crystals whose d ln m/d ln V was 1 or more, another meta-GGA found no magnetic order in half, and typically differed by a factor of two in the rest."}, "caution": "The crystal's structure or ground state is in some doubt; see the notes after the results.", "values": {"log_moment_slope_with_log_volume": 2.6, "hydrostatic_bulk_modulus_GPa": 124}, "structure": {"cell": {"a": 8.557, "b": 10.415, "c": 5.104}, "sites": [["Y", "4c", 0, 0.1099, 0.25], ["Y", "8g", 0.2104, 0.3816, 0.25], ["Cr", "4c", 0, 0.6973, 0.25], ["C", "4c", 0, 0.8737, 0.25], ["C", "8g", 0.195, 0.6252, 0.25]], "relaxed_in": "r²SCAN", "starting_structure": "a calculated one, made by putting other elements into a structure from the Materials Project or the Crystallography Open Database and relaxing it with the learned potential PET-OMat"}, "ground_state": {"method": "r²SCAN", "program": "dft", "energy_above_hull_meV_per_atom": 0, "magnetic_order": "ferromagnetic"}, "notes_on_the_results": {"notes": ["With 2% less and more volume (steps of 0.02 in ln V), and the shape and atoms relaxed, in the same magnetic order, the pressure changes by +2.57 and −2.39 GPa, which is a bulk modulus of 124 GPa. Each 1% of volume changes a by 0.33%, b by 0.36% and c by 0.31%.", "The integral of the spin density's size, which is 0.11 μB per atom, changes by −5.61% when squeezed and by +4.80% when stretched, so d ln m/d ln V is 2.60. The net moment changes by −0.032 and +0.026 μB per formula unit.", "The remaining notes are on the crystal's structure and ground state.", "DFT often gives a metal weak moments that the real one lacks, so this one's may not be real."]}, "run_times": {"this_property": ["r²SCAN relaxation in a fixed cell, 6 runs (14 atoms, 384 k-points, spin-polarised): from 26 s (3 steps) to 47 s (5 steps) on 16 vCPUs, summing to 3.6 min."]}}